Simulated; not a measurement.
{"formula": "AgNiSbS3", "space_group": "P2_12_12_1", "property": "point defect", "of": {"defect": "Ag on Ni's site"}, "method": {"name": "DD-RSH-CAM supercell at one k-point, with the atoms held where r²SCAN left them after a search in PBEsol, and corrected for its size", "program": "VASP 6.6.1, with our DFT code for the band gap and the permittivities, and pydefect 0.10.1 for the correction"}, "notes": ["Charges from +1 to −3 were calculated, in a supercell of 96 atoms whose images lie 12.8 Å apart. There, at one mean-value k-point, away from Γ, VASP relaxed 16 defect structures with PBEsol, and then, with r²SCAN, the best at each charge that the defect held. A relaxation stops, often at its first step in the second functional, once it is predicted to gain under 4 meV more in the first or 8 meV in the second, and that gain is counted. One that runs out of steps may have up to 50 meV left. The size correction (after Kumagai and Oba) uses a static permittivity of 15 to 21 by axis.", "The remaining notes are on the crystal's structure and ground state.", "r²SCAN puts Cu's and Ag's filled d levels too high, so such a compound's gap is typically 0.6 to 1.1 eV too narrow, and can close."], "caution": "Some of these results are doubtful; see the notes after them.", "values": {"stable_charges": null, "transition_levels": null}, "structure": {"cell": {"a": 5.075, "b": 7.727, "c": 13.024}, "sites": [["Ag", "4a", 0.0277, 0.1283, 0.4399], ["Ni", "4a", 0.018, 0.6125, 0.7445], ["Sb", "4a", -0.0054, 0.1524, 0.1333], ["S", "4a", 0.1638, 0.1246, 0.911], ["S", "4a", 0.1952, 0.3563, 0.7097], ["S", "4a", 0.2126, 0.6047, 0.8942]], "relaxed_in": "r²SCAN", "starting_structure": "a calculated one from the Open Quantum Materials Database"}, "ground_state": {"method": "r²SCAN", "program": "our DFT code", "energy_above_hull_meV_per_atom": 33, "magnetic_order": "none"}, "notes_on_the_results": {"notes": ["VASP then ran DD-RSH-CAM on four of the defect's structures and on the perfect cell, with the atoms held. Those are the states that were stable in r²SCAN or might become so, with any other spin that lay lowest in PBEsol but that neither of the two could hold, and the hybrid hasn't tested any other charge. The valence-band top is the perfect cell's highest level, moved by r²SCAN's step from its k-point to the true top, and the gap of 2.2 eV is DD-RSH-CAM's by our DFT code. These values leave out spin–orbit coupling, which narrows the ground state's gap by 0.02 eV. DD-RSH-CAM's share of exact exchange falls from 100% at short range to 8% at long range, which is the inverse of the crystal's electronic permittivity, and is half way between at 0.4 Å. Where a band edge is made of d levels whose shell isn't full, DD-RSH-CAM's gap can be far too wide: by 1 to 3 eV in the monoxides from MnO to NiO (Liu et al., 2020, J. Phys.: Condens. Matter 32, 015502). In our tests it is 0.7 eV too wide in TiO₂, whose shell is empty, and in LiCoO₂, whose cobalt has no moment, it is 6.5 eV where HSE06 gives 4.2.", "Its levels in DD-RSH-CAM aren't settled, since not every run finished soundly.", "Counting from the valence-band top, the study from r²SCAN's energies, in HSE06's gap of 1.7 eV, has (+1/0) at 0.69 eV; (0/−1) at 1.02 eV. That puts (+1/0) 1.03 eV and (0/−1) 0.70 eV below HSE06's conduction-band bottom.", "These further numbers aren't settled. By DD-RSH-CAM's own states, at +1 and −1, (+1/−1) lies 0.67 eV above the valence-band top."], "on_the_method": {"known_error": "This sort of defect wasn't checked systematically, but donors' levels deeper than 0.1 eV were 0.4 eV from measured ones on average, and anion vacancies' 0.2 eV."}}, "run_times": {"this_property": ["Our DFT code, r²SCAN DFPT permittivity and Born charges with their ground state (24 atoms, 80 k-points, further k-points of its own for the field's response): 2.3 min on 16 vCPUs (Intel Xeon).", "Our DFT code, RPA@r²SCAN dielectric matrix at one q-point with its ground state (24 atoms, 2 k-points, 2,131 empty bands, 100 eV screening cutoff): 2.7 min on 16 vCPUs (Intel Xeon).", "Our DFT code, DD-RSH-CAM single point (24 atoms, 30 k-points): 7.1 min on 32 vCPUs (Intel Xeon).", "Our DFT code, DD-RSH-CAM's screened stand-in single point with band energies (24 atoms, 30 k-points, bands at 7 k-points): 7.3 min on 32 vCPUs (Intel Xeon).", "Our DFT code, r²SCAN single point (24 atoms, 24 k-points): 36 s on 4 vCPUs (Intel Xeon).", "Our DFT code, HSE06 single point with band energies (24 atoms, 30 k-points, bands at 7 k-points): 3.8 min on 32 vCPUs (AMD EPYC).", "Our DFT code, r²SCAN single point with band energies (24 atoms, 48 k-points, bands at 4 k-points): 69 s on 4 vCPUs (Intel Xeon).", "Our DFT code, r²SCAN DFPT Γ-point phonons, permittivity and Born charges with their ground state (24 atoms, 80 k-points, further k-points of its own for the field's response): 9.6 min on 16 vCPUs (Intel Xeon).", "pydefect, finite-size charge corrections, 23 runs: 2 to 4 s each on 4 vCPUs, summing to 56 s.", "Its runs, timed or not, include those on the perfect crystal, and the semilocal search for the defect's structures."]}}